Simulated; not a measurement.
{"series": "Core levels of the products of the adsorption of InMe3 on the close-packed faces of bare metals", "what_changes": "the metal", "about": "These values are gathered from the members' own records, and the series may have further members that aren't given here. A pair of members is compared in the methods that have both. The methods disagree on it if two put it in opposite orders, each by more than any stated margin, and it's otherwise too close to tell if one is within that margin. Signs are counted likewise. A percentage is null where the mean size is within the margin. Agreement between methods doesn't show that they're right.", "quantities": [{"quantity": "In 3d5/2 binding energy from the Fermi level, in eV", "methods_and_checks": ["Plane-wave PAW DFT in VASP 6.6.1, as the difference of total energies with and without a core hole, corrected on a surface for the hole's periodic images. Each functional takes the same structure, which r²SCAN+rVV10 in our DFT code relaxed, mostly from a learned potential's proposal. Each element's binding energies are tied to one measured line, so the functionals' agreement on their size shows little, and it's their changes between members that test them. The runs have a frozen core, and on our test molecules r²SCAN's 2p shifts of Al, Si, P and S were on average 6 to 7% larger than all-electron PySCF's, by up to 0.6 eV, and some metals' were off by as large a share or more. A small shift whose initial- and final-state parts nearly cancel can be off by a larger one. A member with unlike atoms of an element gives the sort that its note names. Unless the quantity names an element, that atom can be of another element from one member to the next, as the one that binds comes first. Outside metals each face has its own zero, its vacuum level, so a change of binding energy between faces includes that of their potentials, and spectra wouldn't show it as it stands. Members can differ in their site and coverage, and their own records have the known errors."], "members": [{"member": "bare Al(111)", "note": "3d5/2 of In in C2H6In, bonded to 2 C, and to 2 Al of the surface; its sort is unchecked against measurements", "r²SCAN": 443.79, "RPBE": 443.81, "PBEsol": 443.83}, {"member": "bare Co(0001)", "note": "3d5/2 of In in CH3In, bonded to C, and to 3 Co of the surface; its sort is unchecked against measurements", "r²SCAN": 443.98, "RPBE": 443.98, "PBEsol": 443.97}, {"member": "bare Cu(111)", "note": "3d5/2 of In in CH3In, bonded to C, and to 3 Cu of the surface; its sort is unchecked against measurements", "r²SCAN": 444.07, "RPBE": 444.12, "PBEsol": 444.13}, {"member": "bare Mo(110)", "note": "3d5/2 of In in CH3In, bonded to C, and to 4 Mo of the surface; its sort is unchecked against measurements", "r²SCAN": 443.43, "RPBE": 443.5, "PBEsol": 443.52}, {"member": "bare Ru(0001)", "note": "3d5/2 of In in CH3In, bonded to C, and to 3 Ru of the surface; its sort is unchecked against measurements", "r²SCAN": 443.67, "RPBE": 443.74, "PBEsol": 443.74}, {"member": "bare Rh(111)", "note": "3d5/2 of In in CH3In, bonded to C, and to 3 Rh of the surface; its sort is unchecked against measurements", "r²SCAN": 443.67, "RPBE": 443.72, "PBEsol": 443.73}, {"member": "bare Pd(111)", "note": "3d5/2 of In in CH3In, bonded to C, and to 3 Pd of the surface; its sort is unchecked against measurements", "r²SCAN": 443.81, "RPBE": 443.85, "PBEsol": 443.83}, {"member": "bare Ta(110)", "note": "3d5/2 of In in CH3In, bonded to C, and to 3 Ta of the surface; its sort is unchecked against measurements", "r²SCAN": 443.69, "RPBE": 443.77, "PBEsol": 443.79}, {"member": "bare W(110)", "note": "3d5/2 of In in CH3In, bonded to C, and to 4 W of the surface; its sort is unchecked against measurements", "r²SCAN": 443.42, "RPBE": 443.51, "PBEsol": 443.54}, {"member": "bare Ir(111)", "note": "3d5/2 of In in CH3In, bonded to C, and to 3 Ir of the surface; its sort is unchecked against measurements", "r²SCAN": 443.78, "RPBE": 443.83, "PBEsol": 443.82}, {"member": "bare Pt(111)", "note": "3d5/2 of In in CH3In, bonded to C, and to 3 Pt of the surface; its sort is unchecked against measurements", "r²SCAN": 443.87, "RPBE": 443.9, "PBEsol": 443.88}], "agreement": {"margin": 0.1, "all methods": {"on_each_member's_sign": {"agree": 11, "disagree": 0}, "on_each_pair's_order": {"agree": 33, "disagree": 0, "too_close_to_tell": 22}}, "RPBE against r²SCAN": {"on_each_member's_sign": {"agree": 11, "disagree": 0}, "on_each_pair's_order": {"agree": 37, "disagree": 0, "too_close_to_tell": 18}, "mean_difference": 0.05, "mean_absolute_difference_as_percent_of_the_mean_size": 0.0, "mean_absolute_difference_in_changes_between_members_as_percent_of_their_mean_size": 13.5}, "PBEsol against r²SCAN": {"on_each_member's_sign": {"agree": 11, "disagree": 0}, "on_each_pair's_order": {"agree": 33, "disagree": 0, "too_close_to_tell": 22}, "mean_difference": 0.0545, "mean_absolute_difference_as_percent_of_the_mean_size": 0.0, "mean_absolute_difference_in_changes_between_members_as_percent_of_their_mean_size": 20.2}}}, {"quantity": "shift from free InMe3's In bonded to 3 C, in eV", "methods_and_checks": ["Plane-wave PAW DFT in VASP 6.6.1, as the difference of total energies with and without a core hole, corrected on a surface for the hole's periodic images. Each functional takes the same structure, which r²SCAN+rVV10 in our DFT code relaxed, mostly from a learned potential's proposal. Each element's binding energies are tied to one measured line, so the functionals' agreement on their size shows little, and it's their changes between members that test them. The runs have a frozen core, and on our test molecules r²SCAN's 2p shifts of Al, Si, P and S were on average 6 to 7% larger than all-electron PySCF's, by up to 0.6 eV, and some metals' were off by as large a share or more. A small shift whose initial- and final-state parts nearly cancel can be off by a larger one. A member with unlike atoms of an element gives the sort that its note names. Unless the quantity names an element, that atom can be of another element from one member to the next, as the one that binds comes first. Outside metals each face has its own zero, its vacuum level, so a change of binding energy between faces includes that of their potentials, and spectra wouldn't show it as it stands. Members can differ in their site and coverage, and their own records have the known errors."], "members": [{"member": "bare Al(111)", "note": "3d5/2 of In in C2H6In, bonded to 2 C, and to 2 Al of the surface; counted from free InMe3's In bonded to 3 C; its sort is unchecked against measurements", "r²SCAN": -2.63, "RPBE": -2.62, "PBEsol": -2.57}, {"member": "bare Co(0001)", "note": "3d5/2 of In in CH3In, bonded to C, and to 3 Co of the surface; counted from free InMe3's In bonded to 3 C; its sort is unchecked against measurements", "r²SCAN": -1.5, "RPBE": -1.63, "PBEsol": -1.43}, {"member": "bare Cu(111)", "note": "3d5/2 of In in CH3In, bonded to C, and to 3 Cu of the surface; counted from free InMe3's In bonded to 3 C; its sort is unchecked against measurements", "r²SCAN": -1.57, "RPBE": -1.67, "PBEsol": -1.46}, {"member": "bare Mo(110)", "note": "3d5/2 of In in CH3In, bonded to C, and to 4 Mo of the surface; counted from free InMe3's In bonded to 3 C; its sort is unchecked against measurements", "r²SCAN": -2.43, "RPBE": -2.45, "PBEsol": -2.24}, {"member": "bare Ru(0001)", "note": "3d5/2 of In in CH3In, bonded to C, and to 3 Ru of the surface; counted from free InMe3's In bonded to 3 C; its sort is unchecked against measurements", "r²SCAN": -1.77, "RPBE": -1.8, "PBEsol": -1.59}, {"member": "bare Rh(111)", "note": "3d5/2 of In in CH3In, bonded to C, and to 3 Rh of the surface; counted from free InMe3's In bonded to 3 C; its sort is unchecked against measurements", "r²SCAN": -1.69, "RPBE": -1.71, "PBEsol": -1.49}, {"member": "bare Pd(111)", "note": "3d5/2 of In in CH3In, bonded to C, and to 3 Pd of the surface; counted from free InMe3's In bonded to 3 C; its sort is unchecked against measurements", "r²SCAN": -1.41, "RPBE": -1.47, "PBEsol": -1.28}, {"member": "bare Ta(110)", "note": "3d5/2 of In in CH3In, bonded to C, and to 3 Ta of the surface; counted from free InMe3's In bonded to 3 C; its sort is unchecked against measurements", "r²SCAN": -1.92, "RPBE": -1.97, "PBEsol": -1.84}, {"member": "bare W(110)", "note": "3d5/2 of In in CH3In, bonded to C, and to 4 W of the surface; counted from free InMe3's In bonded to 3 C; its sort is unchecked against measurements", "r²SCAN": -2.15, "RPBE": -2.2, "PBEsol": -2.05}, {"member": "bare Ir(111)", "note": "3d5/2 of In in CH3In, bonded to C, and to 3 Ir of the surface; counted from free InMe3's In bonded to 3 C; its sort is unchecked against measurements", "r²SCAN": -1.15, "RPBE": -1.22, "PBEsol": -1.04}, {"member": "bare Pt(111)", "note": "3d5/2 of In in CH3In, bonded to C, and to 3 Pt of the surface; counted from free InMe3's In bonded to 3 C; its sort is unchecked against measurements", "r²SCAN": -0.84, "RPBE": -0.96, "PBEsol": -0.79}], "agreement": {"margin": 0.1, "all methods": {"on_each_member's_sign": {"agree": 11, "disagree": 0}, "on_each_pair's_order": {"agree": 50, "disagree": 0, "too_close_to_tell": 5}}, "RPBE against r²SCAN": {"on_each_member's_sign": {"agree": 11, "disagree": 0}, "on_each_pair's_order": {"agree": 50, "disagree": 0, "too_close_to_tell": 5}, "mean_difference": -0.0582, "mean_absolute_difference_as_percent_of_the_mean_size": 3.5, "mean_absolute_difference_in_changes_between_members_as_percent_of_their_mean_size": 8.3}, "PBEsol against r²SCAN": {"on_each_member's_sign": {"agree": 11, "disagree": 0}, "on_each_pair's_order": {"agree": 50, "disagree": 0, "too_close_to_tell": 5}, "mean_difference": 0.116, "mean_absolute_difference_as_percent_of_the_mean_size": 6.7, "mean_absolute_difference_in_changes_between_members_as_percent_of_their_mean_size": 9.9}}}, {"quantity": "C 1s binding energy from the Fermi level, in eV", "methods_and_checks": ["Plane-wave PAW DFT in VASP 6.6.1, as the difference of total energies with and without a core hole, corrected on a surface for the hole's periodic images. Each functional takes the same structure, which r²SCAN+rVV10 in our DFT code relaxed, mostly from a learned potential's proposal. Each element's binding energies are tied to one measured line, so the functionals' agreement on their size shows little, and it's their changes between members that test them. The runs have a frozen core, and on our test molecules r²SCAN's 2p shifts of Al, Si, P and S were on average 6 to 7% larger than all-electron PySCF's, by up to 0.6 eV, and some metals' were off by as large a share or more. A small shift whose initial- and final-state parts nearly cancel can be off by a larger one. A member with unlike atoms of an element gives the sort that its note names. Unless the quantity names an element, that atom can be of another element from one member to the next, as the one that binds comes first. Outside metals each face has its own zero, its vacuum level, so a change of binding energy between faces includes that of their potentials, and spectra wouldn't show it as it stands. Members can differ in their site and coverage, and their own records have the known errors."], "members": [{"member": "bare Al(111)", "note": "1s of C in CH3, bonded to 3 H, and to Al of the surface; its sort is unchecked against measurements", "r²SCAN": 283.12, "RPBE": 283.18, "PBEsol": 283.23}, {"member": "bare Co(0001)", "note": "1s of C in CH3, bonded to 3 H, and to 3 Co of the surface; its sort is unchecked against measurements", "r²SCAN": 283.87, "RPBE": 283.97, "PBEsol": 284.01}, {"member": "bare Cu(111)", "note": "1s of C in CH3, bonded to 3 H, and to 3 Cu of the surface; its sort is unchecked against measurements", "r²SCAN": 283.72, "RPBE": 283.82, "PBEsol": 283.85}, {"member": "bare Mo(110)", "note": "1s of C in CH3, bonded to 3 H, and to 3 Mo of the surface; its sort is unchecked against measurements", "r²SCAN": 284.2, "RPBE": 284.25, "PBEsol": 284.3}, {"member": "bare Ru(0001)", "note": "1s of C in CH3, bonded to 3 H, and to 3 Ru of the surface; its sort is unchecked against measurements", "r²SCAN": 284.16, "RPBE": 284.23, "PBEsol": 284.28}, {"member": "bare Rh(111)", "note": "1s of C in CH3, bonded to 3 H, and to 3 Rh of the surface; its sort is unchecked against measurements", "r²SCAN": 284.09, "RPBE": 284.16, "PBEsol": 284.22}, {"member": "bare Pd(111)", "note": "1s of C in CH3, bonded to 3 H, and to Pd of the surface; its sort is unchecked against measurements", "r²SCAN": 282.89, "RPBE": 282.96, "PBEsol": 282.96}, {"member": "bare Ta(110)", "note": "1s of C in CH3, bonded to 3 H, and to 3 Ta of the surface; its sort is unchecked against measurements", "r²SCAN": 284.13, "RPBE": 284.2, "PBEsol": 284.26}, {"member": "bare W(110)", "note": "1s of C in CH3, bonded to 3 H, and to 3 W of the surface; its sort is unchecked against measurements", "r²SCAN": 284.45, "RPBE": 284.5, "PBEsol": 284.55}, {"member": "bare Ir(111)", "note": "1s of C in CH3, bonded to 3 H, and to Ir of the surface; its sort is unchecked against measurements", "r²SCAN": 282.73, "RPBE": 282.84, "PBEsol": 282.84}, {"member": "bare Pt(111)", "note": "1s of C in CH3, bonded to 3 H, and to Pt of the surface; its sort is unchecked against measurements", "r²SCAN": 283.02, "RPBE": 283.1, "PBEsol": 283.08}], "agreement": {"margin": 0.1, "all methods": {"on_each_member's_sign": {"agree": 11, "disagree": 0}, "on_each_pair's_order": {"agree": 48, "disagree": 0, "too_close_to_tell": 7}}, "RPBE against r²SCAN": {"on_each_member's_sign": {"agree": 11, "disagree": 0}, "on_each_pair's_order": {"agree": 48, "disagree": 0, "too_close_to_tell": 7}, "mean_difference": 0.0755, "mean_absolute_difference_as_percent_of_the_mean_size": 0.0, "mean_absolute_difference_in_changes_between_members_as_percent_of_their_mean_size": 3.3}, "PBEsol against r²SCAN": {"on_each_member's_sign": {"agree": 11, "disagree": 0}, "on_each_pair's_order": {"agree": 48, "disagree": 0, "too_close_to_tell": 7}, "mean_difference": 0.109, "mean_absolute_difference_as_percent_of_the_mean_size": 0.0, "mean_absolute_difference_in_changes_between_members_as_percent_of_their_mean_size": 4.1}}}, {"quantity": "shift from free InMe3's C bonded to 3 H and In, in eV", "methods_and_checks": ["Plane-wave PAW DFT in VASP 6.6.1, as the difference of total energies with and without a core hole, corrected on a surface for the hole's periodic images. Each functional takes the same structure, which r²SCAN+rVV10 in our DFT code relaxed, mostly from a learned potential's proposal. Each element's binding energies are tied to one measured line, so the functionals' agreement on their size shows little, and it's their changes between members that test them. The runs have a frozen core, and on our test molecules r²SCAN's 2p shifts of Al, Si, P and S were on average 6 to 7% larger than all-electron PySCF's, by up to 0.6 eV, and some metals' were off by as large a share or more. A small shift whose initial- and final-state parts nearly cancel can be off by a larger one. A member with unlike atoms of an element gives the sort that its note names. Unless the quantity names an element, that atom can be of another element from one member to the next, as the one that binds comes first. Outside metals each face has its own zero, its vacuum level, so a change of binding energy between faces includes that of their potentials, and spectra wouldn't show it as it stands. Members can differ in their site and coverage, and their own records have the known errors."], "members": [{"member": "bare Al(111)", "note": "1s of C in CH3, bonded to 3 H, and to Al of the surface; counted from free InMe3's C bonded to 3 H and In; its sort is unchecked against measurements", "r²SCAN": -2.16, "RPBE": -2.19, "PBEsol": -2.14}, {"member": "bare Co(0001)", "note": "1s of C in CH3, bonded to 3 H, and to 3 Co of the surface; counted from free InMe3's C bonded to 3 H and In; its sort is unchecked against measurements", "r²SCAN": -0.47, "RPBE": -0.58, "PBEsol": -0.36}, {"member": "bare Cu(111)", "note": "1s of C in CH3, bonded to 3 H, and to 3 Cu of the surface; counted from free InMe3's C bonded to 3 H and In; its sort is unchecked against measurements", "r²SCAN": -0.77, "RPBE": -0.9, "PBEsol": -0.7}, {"member": "bare Mo(110)", "note": "1s of C in CH3, bonded to 3 H, and to 3 Mo of the surface; counted from free InMe3's C bonded to 3 H and In; its sort is unchecked against measurements", "r²SCAN": -0.52, "RPBE": -0.64, "PBEsol": -0.44}, {"member": "bare Ru(0001)", "note": "1s of C in CH3, bonded to 3 H, and to 3 Ru of the surface; counted from free InMe3's C bonded to 3 H and In; its sort is unchecked against measurements", "r²SCAN": -0.14, "RPBE": -0.23, "PBEsol": -0.01}, {"member": "bare Rh(111)", "note": "1s of C in CH3, bonded to 3 H, and to 3 Rh of the surface; counted from free InMe3's C bonded to 3 H and In; its sort is unchecked against measurements", "r²SCAN": -0.12, "RPBE": -0.2, "PBEsol": 0.03}, {"member": "bare Pd(111)", "note": "1s of C in CH3, bonded to 3 H, and to Pd of the surface; counted from free InMe3's C bonded to 3 H and In; its sort is unchecked against measurements", "r²SCAN": -1.18, "RPBE": -1.29, "PBEsol": -1.12}, {"member": "bare Ta(110)", "note": "1s of C in CH3, bonded to 3 H, and to 3 Ta of the surface; counted from free InMe3's C bonded to 3 H and In; its sort is unchecked against measurements", "r²SCAN": -0.33, "RPBE": -0.47, "PBEsol": -0.34}, {"member": "bare W(110)", "note": "1s of C in CH3, bonded to 3 H, and to 3 W of the surface; counted from free InMe3's C bonded to 3 H and In; its sort is unchecked against measurements", "r²SCAN": 0.01, "RPBE": -0.15, "PBEsol": -0.01}, {"member": "bare Ir(111)", "note": "1s of C in CH3, bonded to 3 H, and to Ir of the surface; counted from free InMe3's C bonded to 3 H and In; its sort is unchecked against measurements", "r²SCAN": -1.06, "RPBE": -1.14, "PBEsol": -0.98}, {"member": "bare Pt(111)", "note": "1s of C in CH3, bonded to 3 H, and to Pt of the surface; counted from free InMe3's C bonded to 3 H and In; its sort is unchecked against measurements", "r²SCAN": -0.54, "RPBE": -0.69, "PBEsol": -0.56}], "agreement": {"margin": 0.1, "all methods": {"on_each_member's_sign": {"agree": 8, "disagree": 0, "too_close_to_tell": 3}, "on_each_pair's_order": {"agree": 47, "disagree": 0, "too_close_to_tell": 8}}, "RPBE against r²SCAN": {"on_each_member's_sign": {"agree": 10, "disagree": 0, "too_close_to_tell": 1}, "on_each_pair's_order": {"agree": 49, "disagree": 0, "too_close_to_tell": 6}, "mean_difference": -0.109, "mean_absolute_difference_as_percent_of_the_mean_size": 16.4, "mean_absolute_difference_in_changes_between_members_as_percent_of_their_mean_size": 6.4}, "PBEsol against r²SCAN": {"on_each_member's_sign": {"agree": 8, "disagree": 0, "too_close_to_tell": 3}, "on_each_pair's_order": {"agree": 47, "disagree": 0, "too_close_to_tell": 8}, "mean_difference": 0.0591, "mean_absolute_difference_as_percent_of_the_mean_size": 10.3, "mean_absolute_difference_in_changes_between_members_as_percent_of_their_mean_size": 10.4}}}, {"quantity": "shift from the substrate's own line, of a surface atom that the species has changed, in eV", "methods_and_checks": ["Plane-wave PAW DFT in VASP 6.6.1, as the difference of total energies with and without a core hole, corrected on a surface for the hole's periodic images. Each functional takes the same structure, which r²SCAN+rVV10 in our DFT code relaxed, mostly from a learned potential's proposal. Each element's binding energies are tied to one measured line, so the functionals' agreement on their size shows little, and it's their changes between members that test them. The runs have a frozen core, and on our test molecules r²SCAN's 2p shifts of Al, Si, P and S were on average 6 to 7% larger than all-electron PySCF's, by up to 0.6 eV, and some metals' were off by as large a share or more. A small shift whose initial- and final-state parts nearly cancel can be off by a larger one. A member with unlike atoms of an element gives the sort that its note names. Unless the quantity names an element, that atom can be of another element from one member to the next, as the one that binds comes first. Outside metals each face has its own zero, its vacuum level, so a change of binding energy between faces includes that of their potentials, and spectra wouldn't show it as it stands. Members can differ in their site and coverage, and their own records have the known errors."], "members": [{"member": "bare Al(111)", "note": "2p3/2 of surface Al bonded to 6 Al, and to C of the species; its sort is unchecked against measurements", "r²SCAN": -0.09, "RPBE": -0.04, "PBEsol": -0.03}, {"member": "bare Co(0001)", "note": "2p3/2 of surface Co bonded to 9 Co, and to C of the species; its own record has a doubt; its sort is unchecked against measurements", "r²SCAN": -0.03, "RPBE": -0.12, "PBEsol": -0.14}, {"member": "bare Cu(111)", "note": "2p3/2 of surface Cu bonded to 9 Cu, and to C of the species; its sort is unchecked against measurements", "r²SCAN": -0.18, "RPBE": -0.17, "PBEsol": -0.17}, {"member": "bare Mo(110)", "note": "3d5/2 of surface Mo bonded to 10 Mo, and to C of the species; its sort is unchecked against measurements", "r²SCAN": -0.14, "RPBE": -0.17, "PBEsol": -0.16}, {"member": "bare Ru(0001)", "note": "3d5/2 of surface Ru bonded to 9 Ru, and to C of the species; its sort is unchecked against measurements", "r²SCAN": -0.22, "RPBE": -0.22, "PBEsol": -0.19}, {"member": "bare Rh(111)", "note": "3d5/2 of surface Rh bonded to 9 Rh, and to C of the species; its sort is unchecked against measurements", "r²SCAN": -0.24, "RPBE": -0.26, "PBEsol": -0.25}, {"member": "bare Pd(111)", "note": "3d5/2 of surface Pd bonded to 9 Pd, and to C of the species; its sort is unchecked against measurements", "r²SCAN": 0.81, "RPBE": 0.71, "PBEsol": 0.65}, {"member": "bare Ta(110)", "note": "4f7/2 of surface Ta bonded to 10 Ta, and to C of the species; its sort is unchecked against measurements", "r²SCAN": 0.44, "RPBE": 0.41, "PBEsol": 0.41}, {"member": "bare W(110)", "note": "4f7/2 of surface W bonded to 10 W, and to C of the species; its sort is unchecked against measurements", "r²SCAN": -0.2, "RPBE": -0.2, "PBEsol": -0.19}, {"member": "bare Ir(111)", "note": "4f7/2 of surface Ir bonded to 9 Ir, and to C of the species; its sort is unchecked against measurements", "r²SCAN": -0.31, "RPBE": -0.31, "PBEsol": -0.31}, {"member": "bare Pt(111)", "note": "4f7/2 of surface Pt bonded to 9 Pt, and to C of the species; its sort is unchecked against measurements", "r²SCAN": 0.48, "RPBE": 0.39, "PBEsol": 0.35}], "agreement": {"margin": 0.1, "all methods": {"on_each_member's_sign": {"agree": 9, "disagree": 0, "too_close_to_tell": 2}, "on_each_pair's_order": {"agree": 35, "disagree": 0, "too_close_to_tell": 20}}, "RPBE against r²SCAN": {"on_each_member's_sign": {"agree": 9, "disagree": 0, "too_close_to_tell": 2}, "on_each_pair's_order": {"agree": 35, "disagree": 0, "too_close_to_tell": 20}, "mean_difference": -0.0273, "mean_absolute_difference_as_percent_of_the_mean_size": 13.4, "mean_absolute_difference_in_changes_between_members_as_percent_of_their_mean_size": 13.9}, "PBEsol against r²SCAN": {"on_each_member's_sign": {"agree": 9, "disagree": 0, "too_close_to_tell": 2}, "on_each_pair's_order": {"agree": 35, "disagree": 0, "too_close_to_tell": 20}, "mean_difference": -0.0318, "mean_absolute_difference_as_percent_of_the_mean_size": 18.2, "mean_absolute_difference_in_changes_between_members_as_percent_of_their_mean_size": 20.2}}}]}